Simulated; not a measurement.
{"formula": "Cr2O3", "space_group": "R-3c", "property": "altermagnetism and spin splitting", "method": {"name": "r²SCAN+U (U = 1 eV on Cr)", "program": "dft", "known_error": "Its classing of a given order agreed with a second analysis for all 137 antiferromagnets in our tests, so it is as sure as the calculated order and structure."}, "notes": ["The remaining notes are on the crystal's structure and ground state.", "In our tests on oxides, the gap in r²SCAN with a U missed measured ones by 0.5 eV on average, and was about as often too wide as too narrow.", "r²SCAN+U can choose the wrong magnetic order, or give one to a crystal that really has none."], "values": {"is_altermagnet": false, "largest_spin_moment_within_a_sphere_μB": 2.4, "best_other_order_less_best_altermagnet_meV_per_magnetic_atom": -53}, "measured": ["Measured: ordered moment 2.76 μB (corundum, for Cr).", "Measured: ordered moment 2.8 μB (corundum, for Cr, neutron diffraction).", "Measured: ordered moment 2.8 μB (for Cr, 4.2 K)."], "structure": {"cell": {"a": 4.966, "c": 13.635}, "sites": [["Cr", "12c", 0, 0, 0.1525], ["O", "18e", 0.3057, 0, 0.25]], "relaxed_in": "r²SCAN+U (U = 1 eV on Cr)", "starting_structure": "a measured one from the Crystallography Open Database"}, "ground_state": {"method": "r²SCAN+U", "program": "dft", "energy_above_hull_meV_per_atom": 0, "magnetic_order": "antiferromagnetic"}, "notes_on_the_results": {"notes": ["In the calculated order, spins are opposed in all of the Cr–Cr pairs at 2.66 Å and in all at 2.89 Å. The real crystal's pattern can be another.", "It isn't an altermagnet, since an inversion takes one spin's atoms to the other's, which makes the two spins' bands the same at every k-point. Of the orders that were searched, the best altermagnet lies 53 meV per Cr higher. That compares the best order of each sort on the structure and k-points of the search's rougher runs, and so leaves out what each gains by relaxing."]}}